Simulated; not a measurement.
{"formula": "RbKVCl6", "space_group": "C2", "property": "band gap", "method": {"name": "HSE06, without phonons or spin–orbit coupling", "program": "dft", "known_error": "In our tests on 44 magnetic insulators of 3d metals, HSE06 missed the measured gap, mostly an edge of absorption, by 0.7 eV on average, and was usually too wide."}, "notes": ["The least direct gap is taken within one spin.", "HSE06 can hold up moments and open a false gap in a compound that is really a metal, as many with one d electron or a mixed valence are.", "Coordinates of k are in the reciprocal axes of the conventional cell.", "The remaining notes are on the crystal's structure and ground state.", "The crystal's structure is within 0.1 Å of space group P312.", "r²SCAN+U+rVV10 can choose the wrong magnetic order, or give one to a crystal that really has none.", "A U can give moments to a compound with one d electron that really has none, as it does the metal SrVO₃, and VO₂, whose ions really pair.", "With a U, an order of the d orbitals can distort a crystal far more than it really does."], "caution": "The crystal's structure or ground state is in some doubt; see the notes after the results.", "values": {"band_gap_eV": 2.41, "gap_type": "indirect", "valence_top_at": "zone-boundary point k = (0, 1, 0)", "conduction_bottom_at": "Γ", "least_direct_gap_eV": 2.47, "least_direct_gap_at": "zone-boundary point k = (0, 1, 0)", "sizes_of_the_largest_moments_within_atomic_spheres_μB": {"V": 0.95}}, "structure": {"cell": {"a": 7.312, "b": 12.626, "c": 6.155, "beta": 90.04}, "sites": [["Rb", "2a", 0, 0, 0], ["K", "2b", 0, 0.3328, 0.5], ["V", "2b", 0, 0.6662, 0.5], ["Cl", "4c", 0.1268, 0.537, 0.2794], ["Cl", "4c", 0.1297, 0.7941, 0.2799], ["Cl", "4c", 0.2393, 0.1669, 0.2805]], "relaxed_in": "r²SCAN+U+rVV10 (U = 1 eV on V)", "starting_structure": "a calculated one from the Alexandria database"}, "ground_state": {"method": "r²SCAN+U+rVV10", "program": "dft", "energy_above_hull_meV_per_atom": 104, "band_gap_eV": 1.06, "magnetic_order": "ferromagnetic", "kind_of_order_is_decided_in_this_method": false}, "notes_on_the_results": {"notes": ["Both edges belong to the majority spin.", "The remaining notes are on the crystal's structure and ground state.", "The crystal's relaxation began in space group P312 with 9 atoms in the primitive cell, and didn't keep that symmetry.", "The magnetic order is undecided, since the lowest states are too close to rank with confidence.", "The gap depends on the order: in r²SCAN+U+rVV10 and on the same k-points, another state, with opposed spins and no net moment, has a gap that is 0.14 eV wider."]}, "run_times": {"this_property": ["HSE06 single point with band energies (9 atoms, 36 k-points, bands at 5 k-points, spin-polarised): 50 s on 16 vCPUs (Intel Xeon)."]}}